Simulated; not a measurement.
{"formula": "Sr2BiInTe5", "space_group": "Cmc2_1", "property": "refractive index and optical absorption", "method": {"name": "r²SCAN+rVV10 by independent particles, moved to HSE06's gap, without excitons, local fields, phonons or spin–orbit coupling", "program": "dft", "known_error": "In our tests on 54 crystals with direct gaps over 1.2 eV, it missed the refractive index measured below the gap by 3% on average, while Abbe numbers were about a quarter too high, and absorption near the edge was often only half the measured."}, "notes": ["If p, d or f levels of Bi and Te form a band edge, spin–orbit coupling mixes them, which can brighten a weak or forbidden transition, though not one that parity forbids, and can shrink the spread between polarisations.", "The onsets share the error of HSE06's gap. In our tests on 56 compounds of Tl, Pb or Bi, HSE06 without spin–orbit coupling missed the measured gap by 0.5 eV on average, and was usually too wide.", "The remaining notes are on the crystal's structure and ground state.", "Without spin–orbit coupling, the gap in r²SCAN+rVV10 of a compound of Pb, Bi or Po can be far wider than the real one, as it is in PbTe and Bi₂Te₃.", "With spin–orbit coupling a gap in r²SCAN+rVV10 is usually too narrow, so it needn't be nearer the real one than the gap without."], "caution": "Some of these results are doubtful; see the notes after them.", "values": {"refractive_index_at_long_wavelengths": 3.22, "electronic_permittivity": 10.4, "refractive_index_at_589_nm": 4.19, "refractive_index_at_589_nm_by_polarisation": {"along a": 4.67, "along b": 3.65, "along c": 4.19}, "birefringence_at_long_wavelengths": 0.265, "birefringence_at_589_nm": 1.018, "abbe_number": null, "onset_of_direct_absorption_at_1_per_μm_eV": 1.69, "onset_above_band_gap_eV": 0.32, "onset_of_direct_absorption_at_10_per_μm_eV": 2.14, "direct_absorption_at_589_nm_per_μm": 8.5, "efficiency_of_an_ideal_solar_cell_0.5_μm_thick_by_direct_absorption_percent": 23.9}, "structure": {"cell": {"a": 4.483, "b": 19.969, "c": 13.857}, "sites": [["Sr", "4a", 0, 0.1118, 0], ["Sr", "4a", 0, 0.1276, 0.3664], ["Bi", "4a", 0, 0.2144, 0.6586], ["In", "4a", 0, 0.439, 0.2404], ["Te", "4a", 0, 0.0469, 0.6203], ["Te", "4a", 0, 0.2812, 0.0058], ["Te", "4a", 0, 0.3081, 0.3231], ["Te", "4a", 0, 0.3619, 0.6806], ["Te", "4a", 0, 0.495, 0.9138]], "relaxed_in": "r²SCAN+rVV10", "starting_structure": "a calculated one from the Alexandria database"}, "ground_state": {"method": "r²SCAN+rVV10", "program": "dft", "energy_above_hull_meV_per_atom": 13, "magnetic_order": "none"}, "notes_on_the_results": {"notes": ["Every transition is moved up by 0.29 eV, which makes the least direct gap 1.47 eV, as in HSE06. The band gap in HSE06 is 1.38 eV, and without phonons nothing is absorbed between the two.", "The transition across r²SCAN+rVV10's least direct gap, at Γ, is weak: its Kane energy 2|p|²/m is 0.96 eV, as a mean over polarisations (0.00 along a, 2.9 along b and 0.00 along c). The first transition at that point whose mean Kane energy is 1 eV or more lies 0.22 eV higher.", "Some polarisation reaches 1 per μm at 1.56 eV, and at 1.71 eV all of them do, a spread of 0.16 eV. By axis, it is first reached at 1.70 eV along a, 1.56 eV along b and 1.71 eV along c.", "Up to 8 eV, the mean ε₂, smoothed by 0.1 eV, has a peak of 18 at 3.5 eV.", "Light of 589 nm lies above the direct gap, so the index there is the real part of a complex one, which we haven't tested and which can change fast with the wavelength. The mean index rises by 0.2819 from 656 to 486 nm, for an Abbe number of 11.3, which doesn't count, since the crystal absorbs at or near those wavelengths.", "Sunlight (AM1.5G) offers 33.7 mA/cm² above the band gap of 1.38 eV, of which a film 500 nm thick on a mirror, with no reflection at its front, absorbs 24.2 by direct transitions. With only the radiative loss of a perfect absorber with that gap, a film's efficiency would be 23.9%.", "Spin–orbit coupling, which is left out, narrows the least direct gap by 0.33 eV, and may move the onsets by as much. The absorption at 589 nm could then be much stronger. A solar cell's efficiency could be far from this one."]}, "run_times": {"this_property": ["HSE06 single point with band energies (18 atoms, 24 k-points, bands at 5 k-points): 57 s on 32 vCPUs (AMD EPYC).", "r²SCAN+rVV10 single point with independent-particle optics (18 atoms, 40 k-points, 20-point k-mesh for the optics, 254 bands, k·p interpolation between the k-points): 3.8 min on 4 vCPUs (AMD EPYC).", "r²SCAN+rVV10 single point with independent-particle optics (18 atoms, 40 k-points, 1 k-point for the optics, 50 empty bands): 2.0 min on 4 vCPUs (AMD EPYC).", "Together these used 54 vCPU-minutes."]}}